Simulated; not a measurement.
{"formula": "Cu5Ag2", "space_group": "C2/m", "property": "orbital make-up of the electronic states", "method": {"name": "r²SCAN, with Löwdin's projections of the states", "program": "our DFT code", "known_error": "In our tests on 61 crystals, our DFT code and VASP agreed within 0.05 eV on a centre and 1 point on a share nine times in ten, but another choice of orbitals often changes a share by 10 to 60% of itself, and typically moves a centre by 0.1 eV, or by 0.3 for an early metal's d and 0.7 for a metal's p."}, "notes": ["Our DFT code projects the states on free atoms' orbitals, made orthogonal by Löwdin's method, and our own script averages over energy, so counts and shares are approximate.", "A shell's centre is the mean energy of the middle 80% of its filled states, over all its element's atoms, and its marks are the means around their 10% and 90% points. Its count includes its share of the bonds, so a formally empty shell has one too.", "Energies are from the Fermi level, and states are counted down to −12 eV. A shell may have gaps between its marks, so its centre is a mean and needn't be a level. Weight in a distant band can pull a mark far out, and the centre too.", "Densities of states are of both spins, and are converged to about 5%, except beside narrow peaks and in dips. Those at the Fermi level are averaged over about 0.1 eV, so beside a steep edge they take in its tail."], "caution": "Some of these results are doubtful; see the notes after them.", "structure": {"cell": {"a": 10.724, "b": 2.716, "c": 6.597, "beta": 106.24}, "sites": [["Cu", "2a", 0, 0, 0], ["Cu", "4i", 0.2907, 0, 0.867], ["Cu", "4i", 0.4116, 0, 0.246], ["Ag", "4i", 0.1282, 0, 0.4287]], "relaxed_in": "r²SCAN", "starting_structure": "a calculated one from the Open Quantum Materials Database"}, "values": {"filled_shells": {"Cu 3d": {"electrons_per_atom": 9.8, "centre_eV": -2.81, "lower_mark_eV": -4.4, "upper_mark_eV": -1.8}, "Ag 4d": {"electrons_per_atom": 9.8, "centre_eV": -5.12, "lower_mark_eV": -6.4, "upper_mark_eV": -3.1}}, "states_at_the_fermi_level_per_eV_per_atom": 0.28, "mean_states_per_eV_per_atom_in_ranges_from_the_fermi_level": {"−1.5 to 0 eV": 0.32, "−0.3 to 0 eV": 0.31, "0 to 0.3 eV": 0.26, "0 to 1.5 eV": 0.26}, "shares_at_the_fermi_level_percent": {"Cu 3d": 24, "Ag 4d": 5, "the rest": 72}, "states_at_the_fermi_level_per_eV_per_atom_of_its_element": {"Cu 3d": 0.095, "Ag 4d": 0.047}}, "ground_state": {"method": "r²SCAN", "program": "our DFT code", "energy_above_hull_meV_per_atom": 85, "magnetic_order": "none"}, "notes_on_the_results": {"notes": ["Within 1.5 eV of the Fermi level the density of states, per eV and atom and averaged over about 0.1 eV, is highest (0.53) at the lower end of that range. Within 1.5 eV of the Fermi level it is lowest (0.25) at the upper end of that range.", "The rest of the states lies in shells that aren't named, such as most elements' outer s, or in no orbital, as between the atoms. At the Fermi level it is so large that the named shells are a poor description. Most metals' empty p shells aren't projected on, so their neighbours' counts and shares take in part of that weight."]}, "run_times": {"this_property": ["Our DFT code, r²SCAN single point with density of states (7 atoms, 1,014 k-points, 6,875-point k-mesh for the density of states): 95 s on 16 vCPUs (Intel Xeon)."]}}